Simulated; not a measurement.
{"material": "amorphous SiO₂/largely crystalline HfO₂ with an oxide layer of 75% Lu and 25% Dy", "family": "dipole layers between amorphous silica and largely crystalline hafnia", "design": {"dopant": "Dy", "codopant": "Lu", "share": 75}, "added_cations_1e14_per_cm2": {"Dy": 1.81, "Lu": 5.44}, "method": "Learned potentials made this structure. NEP89 quenched the two films, and PET-MAD relaxed them, and then, with every mass set to 25 u, melted the middle of the stack at 5000 K, held it at 3200 K for 4.5 ps, cooled it to 1400 K in 9 ps and then to 100 K, and relaxed it. r²SCAN in our DFT code at 500 eV (PAW, Γ point, dipole correction) then relaxed it for up to 12 steps, towards 0.12 eV/Å. Atoms tagged 0 stayed where the potentials put them, and those tagged 2 moved as one body. The undoped stacks' and crystalline oxides' values were calculated beforehand in our DFT code, with the same PAW files. A threshold shift is the vacuum step of a blank, which is the same stack with a layer of HfO₂, less this stack's. The learned potential is poor for open 4f shells, so it melted Y in place of Dy, and only the DFT relaxation tells the two apart. There Dy is trivalent, with its 4f electrons held in the core, so their levels are left out of the gap.", "check_against_measurements": "This method missed its check: for six elements, differences between mean shifts were 0.32 V off, where 0.25 was allowed and predicting no change gives 0.44. That supports a large change's direction, and not its size. The other quantities are unchecked. Measured with Dy alone, in other stacks: about −0.25 V from a 1 nm cap, of which an unknown share reached the interface (Van Elshocht et al., Journal of Vacuum Science and Technology B 27, 209, 2009). No measured shift was compared for Lu.", "limits": "There is no silicon channel, gate metal or fixed charge, and the layer was put at the interface by hand. The potentials have no explicit long-range electrostatics. PET-MAD's energies favour large dipoles more than r²SCAN's do, so it probably exaggerates differences between layers. The slab's free faces can set its gap. The melt's height is fixed by an assumed volume for each oxide, which the added thickness mostly repeats.", "note": "This is one small glass. Its step scatters from glass to glass by 0.6 to 1.2 V, depending on the layer, so only the mean of many is a prediction. A state's shares are as our DFT code divides it among the atoms, and another division would give other shares.", "caution": "Some of these results are doubtful; see the notes after them.", "zero_of_the_shifts": "The blank only adds HfO₂ to HfO₂, which should shift nothing, yet its vacuum step lies 0.26 ± 0.05 V from that of the stack with no layer, for an unknown cause. So the zero of these shifts is unsure by about that much, and those from the blank were mostly more negative than the measured ones.", "threshold_shift_of_all_cells_V": {"mean": -0.384, "standard_error": 0.072, "cells": 127, "mean_from_the_stack_with_no_layer": -0.117}, "r2SCAN": {"vacuum_step_hafnia_less_silica_eV": -0.743, "slab_gap_eV": 4.055, "highest_filled_state_shares": {"Si": 0.0, "O": 0.93, "Hf": 0.04, "Lu": 0.03, "Dy": 0.0}, "lowest_empty_state_shares": {"Si": 0.0, "O": 0.4, "Hf": 0.6, "Lu": 0.0, "Dy": 0.0}, "threshold_shift_V": -0.675, "largest_force_left_eV_per_angstrom": 0.091, "dopants": {"Dy": {"effective_coordination_number": 5.66, "oxygen_bond_angstrom": 2.271, "share_of_its_oxygens_on_Si": 0.5, "share_of_its_oxygens_on_Hf": 0.5}, "Lu": {"effective_coordination_number": 4.62, "oxygen_bond_angstrom": 2.174, "share_of_its_oxygens_on_Si": 0.54, "share_of_its_oxygens_on_Hf": 0.5}}, "Si_O_Si_bridges": 41, "oxygens_on_one_Si": 14, "O_O_bonds": 0}, "structure_from_the_learned_potentials": {"cell_angstrom": [10.5, 10.5, 29.0], "elements": "Si O O Si Si Si Si O O Si Si O Si O O O O O O Si O O Si O O O O Si O Si O Si O O O O O O Si O O O Si O Si O Si Si O Si O Si Si O O Si O O O O O O O Si O Si O O O O O O O O O Hf Hf Hf O O O Hf O Hf O Hf O Hf Hf Hf O O O Hf O O Hf Hf O O Hf Hf O O O Hf O O Hf O O Hf O O O O O Hf Hf O O Hf O O Hf O O Hf Hf O O O O O O O O O O O Hf O O O O O O Lu Lu Lu O O Dy O O O Lu Dy O O Lu O O Lu", "tags": "00011000001101010111011001100101111101110100111110001101111001001010101012121222221222212211211211212121112211121121212211221222211121121121112211111111111111111111", "positions_angstrom": [[0.76, 0.581, 5.856], [4.452, 4.374, 8.022], [8.65, 3.185, 6.746], [3.402, 2.251, 11.065], [9.211, 3.402, 10.208], [4.683, 7.5, 6.556], [5.706, 1.906, 5.949], [0.191, 9.733, 6.563], [2.17, 0.05, 5.204], [8.631, 1.666, 6.156], [6.623, 6.971, 10.595], [5.047, 6.6, 10.365], [9.533, 9.768, 7.706], [7.877, 0.716, 13.616], [4.379, 6.017, 5.943], [7.708, 3.172, 10.752], [1.183, 1.844, 6.782], [10.494, 0.046, 11.595], [9.353, 5.775, 13.258], [5.899, 4.72, 15.16], [5.341, 3.475, 5.684], [5.816, 10.086, 9.073], [2.077, 4.723, 14.083], [3.704, 10.429, 7.459], [3.813, 7.754, 7.912], [4.972, 0.294, 14.162], [10.094, 4.109, 11.384], [9.352, 4.511, 7.349], [2.787, 3.875, 6.046], [7.873, 6.425, 13.478], [4.206, 8.718, 5.566], [9.12, 1.63, 14.11], [10.289, 9.928, 9.111], [5.839, 3.272, 14.383], [0.192, 1.25, 13.8], [5.948, 0.259, 11.6], [7.197, 1.58, 5.406], [8.154, 0.216, 10.328], [3.205, 4.407, 9.109], [6.927, 8.507, 10.882], [8.646, 0.603, 7.399], [3.622, 3.765, 10.526], [1.56, 3.396, 6.993], [2.054, 3.38, 8.538], [3.692, 7.31, 9.517], [1.777, 5.858, 15.246], [9.745, 0.443, 10.235], [1.136, 0.737, 12.515], [3.383, 8.441, 10.595], [7.62, 7.162, 7.704], [9.89, 1.242, 5.163], [4.726, 0.668, 8.489], [6.724, 10.034, 10.417], [1.884, 1.856, 11.538], [8.622, 8.436, 7.702], [9.856, 4.259, 12.947], [7.345, 6.621, 9.218], [3.929, 1.279, 9.8], [0.666, 3.976, 13.796], [9.582, 4.357, 8.945], [0.354, 4.46, 6.714], [2.245, 10.311, 13.139], [4.675, 0.869, 5.229], [4.265, 4.461, 6.398], [9.94, 1.984, 9.856], [3.661, 10.243, 5.834], [2.771, 5.95, 9.397], [8.454, 5.859, 7.12], [5.639, 4.59, 16.77], [5.608, 1.663, 7.566], [4.328, 2.117, 12.369], [6.298, 7.531, 6.818], [3.342, 3.583, 18.087], [6.579, 1.57, 23.834], [6.284, 7.125, 18.559], [5.141, 1.569, 22.309], [4.255, 1.904, 14.969], [10.396, 5.064, 22.304], [6.253, 10.318, 22.022], [9.024, 5.063, 23.773], [3.727, 6.824, 21.829], [10.391, 1.569, 22.306], [8.771, 3.092, 13.418], [5.139, 8.57, 22.314], [3.725, 10.322, 21.826], [7.726, 10.318, 23.407], [8.986, 3.309, 21.821], [9.362, 4.461, 18.274], [7.729, 6.817, 23.407], [7.73, 3.314, 23.405], [6.797, 9.744, 16.566], [0.837, 9.051, 15.836], [3.768, 8.574, 23.786], [4.156, 6.876, 19.57], [4.348, 10.015, 18.165], [8.979, 6.819, 21.822], [3.898, 1.494, 18.095], [1.854, 10.312, 20.052], [1.327, 8.569, 23.834], [0.551, 3.33, 18.188], [2.476, 6.819, 23.411], [6.056, 3.885, 18.71], [6.262, 3.317, 22.013], [0.059, 1.13, 20.224], [2.676, 1.656, 19.808], [1.862, 3.615, 19.604], [1.013, 3.317, 22.014], [6.585, 5.065, 23.834], [7.598, 1.154, 17.104], [5.449, 1.774, 16.647], [7.213, 0.458, 18.966], [2.478, 3.317, 23.408], [5.328, 2.231, 19.383], [1.561, 10.429, 18.142], [1.006, 6.819, 22.021], [7.694, 4.738, 19.576], [1.004, 10.32, 22.02], [7.678, 6.73, 19.949], [2.474, 10.32, 23.41], [9.02, 8.569, 23.777], [0.159, 4.947, 20.169], [9.089, 10.322, 19.634], [3.769, 1.569, 23.783], [3.734, 3.315, 21.825], [0.816, 6.894, 19.532], [6.254, 6.82, 22.023], [1.333, 5.066, 23.834], [10.39, 8.57, 22.306], [5.145, 5.066, 22.31], [9.431, 5.355, 16.584], [4.671, 5.698, 14.745], [1.134, 7.02, 17.61], [8.976, 10.32, 21.82], [5.026, 8.267, 13.296], [0.051, 8.829, 20.184], [6.58, 8.568, 23.837], [2.474, 8.317, 19.615], [3.007, 3.624, 14.868], [1.327, 1.572, 23.835], [9.334, 6.627, 18.909], [6.178, 9.179, 18.559], [9.382, 0.199, 17.699], [3.773, 5.068, 23.779], [9.019, 1.564, 23.78], [7.205, 5.453, 14.573], [7.825, 3.042, 17.815], [2.646, 5.442, 12.783], [4.068, 9.814, 12.278], [3.372, 5.19, 16.635], [4.472, 6.361, 12.723], [8.048, 7.901, 14.003], [5.098, 8.546, 20.264], [2.574, 8.732, 17.208], [9.123, 1.639, 15.706], [7.83, 8.737, 19.839], [3.887, 6.998, 17.577], [0.584, 0.575, 16.343], [6.608, 2.233, 12.408], [6.936, 6.221, 12.051], [5.181, 5.187, 20.12], [6.606, 9.447, 14.417], [2.481, 5.599, 19.614], [2.843, 1.208, 16.246], [0.035, 6.95, 15.824]]}, "structure_after_r2SCAN": {"cell_angstrom": [10.5, 10.5, 29.0], "elements": "Si O O Si Si Si Si O O Si Si O Si O O O O O O Si O O Si O O O O Si O Si O Si O O O O O O Si O O O Si O Si O Si Si O Si O Si Si O O Si O O O O O O O Si O Si O O O O O O O O O Hf Hf Hf O O O Hf O Hf O Hf O Hf Hf Hf O O O Hf O O Hf Hf O O Hf Hf O O O Hf O O Hf O O Hf O O O O O Hf Hf O O Hf O O Hf O O Hf Hf O O O O O O O O O O O Hf O O O O O O Lu Lu Lu O O Dy O O O Lu Dy O O Lu O O Lu", "tags": "00011000001101010111011001100101111101110100111110001101111001001010101012121222221222212211211211212121112211121121212211221222211121121121112211111111111111111111", "positions_angstrom": [[0.76, 0.581, 5.856], [4.452, 4.374, 8.022], [8.65, 3.185, 6.746], [3.405, 2.261, 11.041], [9.249, 3.369, 10.178], [4.683, 7.5, 6.556], [5.706, 1.906, 5.949], [0.191, 9.733, 6.563], [2.17, 0.05, 5.204], [8.631, 1.666, 6.156], [6.619, 6.961, 10.565], [5.053, 6.59, 10.29], [9.533, 9.768, 7.706], [7.93, 0.757, 13.524], [4.379, 6.017, 5.943], [7.745, 3.161, 10.709], [1.183, 1.844, 6.782], [10.499, 0.033, 11.563], [9.365, 5.807, 13.076], [5.943, 4.772, 15.042], [5.341, 3.475, 5.684], [5.81, 10.071, 9.046], [2.094, 4.773, 13.979], [3.704, 10.429, 7.459], [3.813, 7.754, 7.912], [5.045, 0.356, 14.071], [10.187, 4.04, 11.327], [9.352, 4.511, 7.349], [2.787, 3.875, 6.046], [7.901, 6.435, 13.394], [4.206, 8.718, 5.566], [9.148, 1.701, 14.018], [10.334, 9.904, 9.086], [5.884, 3.334, 14.252], [0.216, 1.322, 13.706], [5.994, 0.286, 11.549], [7.197, 1.58, 5.406], [8.183, 0.166, 10.245], [3.203, 4.411, 9.104], [6.904, 8.499, 10.855], [8.646, 0.603, 7.399], [3.657, 3.766, 10.504], [1.56, 3.396, 6.993], [2.054, 3.38, 8.538], [3.679, 7.302, 9.504], [1.837, 5.949, 15.1], [9.769, 0.42, 10.196], [1.144, 0.753, 12.453], [3.394, 8.417, 10.606], [7.62, 7.162, 7.704], [9.89, 1.242, 5.163], [4.726, 0.668, 8.489], [6.741, 10.024, 10.373], [1.88, 1.871, 11.476], [8.622, 8.436, 7.702], [9.889, 4.286, 12.864], [7.369, 6.612, 9.209], [3.934, 1.27, 9.793], [0.669, 4.028, 13.763], [9.582, 4.357, 8.945], [0.354, 4.46, 6.714], [2.252, 10.33, 13.077], [4.675, 0.869, 5.229], [4.265, 4.461, 6.398], [9.959, 1.953, 9.79], [3.661, 10.243, 5.834], [2.754, 5.949, 9.378], [8.454, 5.859, 7.12], [5.649, 4.649, 16.64], [5.608, 1.663, 7.566], [4.315, 2.103, 12.349], [6.298, 7.531, 6.818], [3.391, 3.623, 17.932], [6.607, 1.65, 23.626], [6.345, 7.215, 18.335], [5.169, 1.648, 22.101], [4.286, 1.968, 14.846], [10.425, 5.144, 22.096], [6.282, 10.397, 21.814], [9.052, 5.142, 23.565], [3.756, 6.904, 21.621], [10.419, 1.648, 22.098], [8.776, 3.146, 13.322], [5.167, 8.65, 22.106], [3.754, 10.402, 21.618], [7.755, 10.397, 23.198], [9.014, 3.388, 21.613], [9.404, 4.528, 18.095], [7.757, 6.896, 23.199], [7.758, 3.393, 23.196], [6.841, 9.818, 16.398], [0.869, 9.161, 15.644], [3.796, 8.654, 23.578], [4.181, 6.96, 19.365], [4.379, 10.085, 18.01], [9.008, 6.898, 21.614], [3.949, 1.565, 17.963], [1.901, 10.362, 19.871], [1.355, 8.649, 23.626], [0.585, 3.377, 18.0], [2.505, 6.898, 23.203], [6.108, 3.931, 18.573], [6.29, 3.396, 21.805], [0.082, 1.217, 20.026], [2.693, 1.716, 19.632], [1.882, 3.672, 19.421], [1.041, 3.396, 21.806], [6.613, 5.144, 23.626], [7.615, 1.237, 16.951], [5.501, 1.863, 16.521], [7.254, 0.544, 18.795], [2.506, 3.396, 23.2], [5.372, 2.285, 19.28], [1.59, 10.48, 17.973], [1.034, 6.898, 21.812], [7.738, 4.814, 19.408], [1.032, 10.399, 21.812], [7.702, 6.805, 19.754], [2.502, 10.399, 23.202], [9.048, 8.648, 23.569], [0.207, 5.016, 19.962], [9.13, 10.394, 19.442], [3.798, 1.649, 23.575], [3.763, 3.395, 21.617], [0.847, 6.975, 19.326], [6.282, 6.899, 21.815], [1.361, 5.146, 23.626], [10.419, 8.649, 22.098], [5.174, 5.146, 22.102], [9.528, 5.41, 16.405], [4.73, 5.744, 14.586], [1.184, 7.154, 17.416], [9.004, 10.399, 21.612], [5.015, 8.332, 13.251], [0.097, 8.906, 19.978], [6.608, 8.647, 23.629], [2.517, 8.376, 19.426], [3.046, 3.689, 14.747], [1.355, 1.652, 23.627], [9.371, 6.691, 18.718], [6.226, 9.251, 18.389], [9.405, 0.237, 17.509], [3.801, 5.147, 23.571], [9.048, 1.643, 23.571], [7.294, 5.483, 14.533], [7.861, 3.117, 17.652], [2.634, 5.45, 12.643], [4.092, 9.892, 12.231], [3.396, 5.265, 16.53], [4.425, 6.453, 12.622], [8.086, 7.923, 13.882], [5.145, 8.61, 20.065], [2.635, 8.833, 17.004], [9.149, 1.769, 15.601], [7.871, 8.809, 19.652], [3.94, 7.104, 17.374], [0.615, 0.67, 16.208], [6.632, 2.257, 12.356], [6.908, 6.212, 12.012], [5.222, 5.28, 19.916], [6.656, 9.481, 14.293], [2.515, 5.668, 19.336], [2.894, 1.252, 16.102], [0.077, 7.062, 15.658]]}, "notes_on_the_results": {"known_limit": "Where our DFT code holds a lanthanide's 4f shell in the core, it uses pslibrary's PAW files with an added f projector. That projector was set by agreement with VASP, so a repeat in VASP isn't wholly independent. "}, "run_times": ["melt and quench of 2 cells with the learned potential PET-MAD, 64 runs (164 atoms): 2,667 to 5,602 s each on 4 vCPUs (AMD EPYC, Intel Xeon).", "r²SCAN relaxation in our DFT code, 127 runs (164 atoms): 112 to 2,844 s each on 16 vCPUs (AMD EPYC, Intel Xeon).", "HSE06 single point in our DFT code, 4 runs (164 atoms): 563 to 2,771 s each on 16 vCPUs (AMD EPYC, Intel Xeon)."]}